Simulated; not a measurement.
{"formula": "MgRh14Ir", "space_group": "P4/mmm", "property": "relaxed structure and formation energy", "method": {"name": "r²SCAN", "program": "dft", "known_error": "On alloys and other crystals with few anions or none in our tests, it missed measured formation enthalpies by 0.05 eV per atom and volumes by 1.5% on average. Its competing phases and elements may have used any of our builds. Put on one zero, their energies agreed within 0.13 meV per atom in nine of ten, but about one magnetic run in fifty ended in another state."}, "notes": ["A learned potential took the relaxation's first steps, and DFT finished it. No distortion of lower symmetry was looked for, except any that an order of spins or orbitals brings, so the crystal may be unstable against one.", "The values with spin–orbit coupling rest on a further run, with no atom moved. All the others leave it out.", "The hull is built from a list of measured and predicted phases of these elements, in the same method. Most of those were relaxed by a learned potential and then loosely by DFT, which in a few left the potential's cell as it was.", "In our tests the cohesive energies of 22 transition metals missed by 0.4 eV per atom on average, and a compound carries its elements' errors in proportion.", "The states at the Fermi level are averaged over about 0.1 eV.", "A label such as Rh1 counts that element's sites, in the structure's order.", "The formation energy is relative to hcp Mg, fcc Rh and fcc Ir.", "Our list of phases has no other structure of this formula, so none was compared."], "structure": {"cell": {"a": 5.383, "c": 7.642}, "sites": [["Mg", "1a", 0, 0, 0], ["Rh", "1b", 0, 0, 0.5], ["Rh", "1d", 0.5, 0.5, 0.5], ["Rh", "2e", 0, 0.5, 0.5], ["Rh", "2f", 0, 0.5, 0], ["Rh", "8r", 0.2522, 0.2522, 0.2526], ["Ir", "1c", 0.5, 0.5, 0]], "relaxed_in": "r²SCAN", "before_relaxation": {"source": "a calculated one from the Alexandria database", "space_group": "P4/mmm", "cell": {"a": 5.439, "c": 7.725}, "sites": [["Mg", "1a", 0, 0, 0], ["Rh", "1b", 0, 0, 0.5], ["Rh", "1d", 0.5, 0.5, 0.5], ["Rh", "2e", 0, 0.5, 0.5], ["Rh", "2f", 0, 0.5, 0], ["Rh", "8r", 0.2521, 0.2521, 0.2522], ["Ir", "1c", 0.5, 0.5, 0]]}}, "values": {"formation_energy_eV_per_atom": -0.071, "energy_above_hull_meV_per_atom": 17, "cohesive_energy_eV_per_atom": 5.38, "band_gap_eV": 0.0, "states_at_fermi_level_per_eV_per_atom": 1.06, "unenhanced_sommerfeld_coefficient_mJ_per_K2_per_mol_of_atoms": 2.49, "density_g_per_cm3": 12.43, "volume_Å3_per_atom": 13.84, "magnetic_order": "none", "formation_energy_with_spin_orbit_eV_per_atom": -0.075, "band_gap_with_spin_orbit_eV": 0.0, "states_at_fermi_level_with_spin_orbit_per_eV_per_atom": 1.05, "dimensions_of_bonding": 3, "is_polar": false, "nearest_neighbours_Å": {"Rh–Rh": 2.67, "Mg–Rh": 2.69, "Rh–Ir": 2.69}, "neighbours": {"Mg": "12 Rh (4 at 2.69 and 8 at 2.72 Å) [cuboctahedron]", "Rh1, Rh2 and Rh3": "12 Rh at 2.67 to 2.69 Å [cuboctahedron]", "Rh4": "2 Mg at 2.69 Å, 2 Ir at 2.69 Å and 8 Rh at 2.71 Å [cuboctahedron]", "Rh5": "10 Rh at 2.67 to 2.71 Å, 1 Ir at 2.70 Å and 1 Mg at 2.72 Å [cuboctahedron]", "Ir": "12 Rh (4 at 2.69 and 8 at 2.70 Å) [cuboctahedron]"}, "shortest_distances_of_other_pairs_Å": {"Mg–Ir": 3.81}, "lowest_mixture_of_other_formulas": [{"formula": "MgRh6Ir", "space_group": "Fm-3m", "share_of_atoms": 0.5, "formation_energy_eV_per_atom": -0.177, "structure_is_by_analogy": true}, {"formula": "Rh", "share_of_atoms": 0.5}], "energy_above_that_mixture_meV_per_atom": 17}, "notes_on_the_results": {"notes": ["No lower state came from starting with parallel or opposed spins."]}, "run_times": {"relaxation_and_ground_state": ["The learned potential PET-MAD, first guess at the structure, which DFT may not use (16 atoms): 8 s on 4 vCPUs (AMD EPYC).", "r²SCAN single point, 15 runs (16 atoms): from 14 s (150 k-points, light settings) to 67 s (150 k-points, spin-polarised, light settings) on 4 vCPUs (Intel Xeon), summing to 8.1 min.", "r²SCAN single point, 5 runs: from 7 s (16 atoms, 150 k-points, spin-polarised, light settings) to 44 s (32 atoms, 96 k-points, spin-polarised, light settings) on 16 vCPUs, summing to 1.8 min.", "r²SCAN relaxation (16 atoms, 245 k-points, 4 steps): 15 s on 16 vCPUs (Intel Xeon).", "r²SCAN single point with band energies (16 atoms, 192 k-points, bands at 100 k-points): 26 s on 16 vCPUs (Intel Xeon).", "r²SCAN single point with density of states (16 atoms, 108 k-points, 864-point k-mesh for the density of states): 7 s on 16 vCPUs (AMD EPYC).", "r²SCAN+SOC single point with density of states (16 atoms, 108 k-points, 864-point k-mesh for the density of states): 45 s on 16 vCPUs (Intel Xeon).", "Together these used 86 vCPU-minutes."]}}